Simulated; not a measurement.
{"formula": "TiZn2", "space_group": "Fd-3m", "property": "relaxed structure and formation energy", "method": {"name": "r²SCAN", "program": "dft", "known_error": "On alloys and other crystals with few anions or none in our tests, it missed measured formation enthalpies by 0.05 eV per atom and volumes by 1.5% on average. Its competing phases and elements may have used any of our builds. Put on one zero, their energies agreed within 0.13 meV per atom in nine of ten, but about one magnetic run in fifty ended in another state."}, "notes": ["A learned potential took the relaxation's first steps, and DFT finished it. No distortion of lower symmetry was looked for, except any that an order of spins or orbitals brings, so the crystal may be unstable against one.", "The hull is built from a list of measured and predicted phases of these elements, in the same method. Most of those were relaxed by a learned potential and then loosely by DFT, which in a few left the potential's cell as it was.", "In our tests the cohesive energies of 22 transition metals missed by 0.4 eV per atom on average, and a compound carries its elements' errors in proportion.", "The states at the Fermi level are averaged over about 0.1 eV.", "The formation energy is relative to ω-Ti (lower in r²SCAN than its usual form) and hcp Zn.", "r²SCAN can give a metal moments that are too large, or that the real one lacks, and can choose the wrong order."], "structure": {"origin_choice": 2, "cell": {"a": 7.077}, "sites": [["Ti", "8a", 0.125, 0.125, 0.125], ["Zn", "16d", 0.5, 0.5, 0.5]], "relaxed_in": "r²SCAN", "before_relaxation": {"source": "a calculated one from the Open Quantum Materials Database", "space_group": "Fd-3m", "origin_choice": 2, "cell": {"a": 7.093}, "sites": [["Ti", "8a", 0.125, 0.125, 0.125], ["Zn", "16d", 0.5, 0.5, 0.5]]}}, "values": {"formation_energy_eV_per_atom": -0.286, "energy_above_hull_meV_per_atom": 0, "cohesive_energy_eV_per_atom": 2.83, "band_gap_eV": 0.0, "states_at_fermi_level_per_eV_per_atom": 0.41, "unenhanced_sommerfeld_coefficient_mJ_per_K2_per_mol_of_atoms": 0.97, "density_g_per_cm3": 6.69, "volume_Å3_per_atom": 14.77, "magnetic_order": "ferromagnetic", "kind_of_order_is_decided_in_this_method": true, "net_moment_μB_per_formula_unit": 1.34, "dimensions_of_bonding": 3, "is_polar": false, "nearest_neighbours_Å": {"Zn–Zn": 2.5, "Ti–Zn": 2.93}, "neighbours": {"Ti": "12 Zn at 2.93 Å and 4 Ti at 3.06 Å", "Zn": "6 Zn at 2.50 Å and 6 Ti at 2.93 Å [icosahedron]"}, "lowest_mixture_of_other_formulas": [{"formula": "Ti2Zn3", "space_group": "I4/mmm", "share_of_atoms": 0.556, "formation_energy_eV_per_atom": -0.247, "structure_is_from": "Alexandria"}, {"formula": "TiZn3", "space_group": "Pm-3m", "share_of_atoms": 0.444, "formation_energy_eV_per_atom": -0.225, "structure_is_from": "the Materials Project"}], "energy_above_that_mixture_meV_per_atom": -49}, "measured": ["Measured on TiZn2 (P63/mmc): volume 15.19 Å³/atom (diffraction)."], "notes_on_the_results": {"notes": ["Another structure of this formula, a measured one (COD 1527930) in space group P6_3/mmc, lies 5 meV per atom below the crystal, which counts as a tie, and has nearly the same volume.", "The relaxed crystal is itself among the listed phases, one built by analogy with a form of HfZn₂."]}, "run_times": {"relaxation_and_ground_state": ["The learned potential PET-MAD, first guess at the structure, which DFT may not use (6 atoms): 11 s on 4 vCPUs (AMD EPYC).", "r²SCAN single point, 6 runs: from 5 s (6 atoms, 5×5×5 k-mesh, spin-polarised) to 16 s (12 atoms, 256 k-points, spin-polarised, light settings) on 4 vCPUs (AMD EPYC), summing to 55 s.", "r²SCAN single point, 3 runs (spin-polarised): from 8 s (12 atoms, 256 k-points, light settings) to 15 s (24 atoms, 128 k-points, light settings) on 16 vCPUs (AMD EPYC), summing to 31 s.", "r²SCAN relaxation (6 atoms, 432 k-points, spin-polarised, 5 steps): 11 s on 4 vCPUs (AMD EPYC).", "r²SCAN relaxation, 2 runs (12 atoms, 256 k-points, spin-polarised, 6 steps): 13 s each on 16 vCPUs (AMD EPYC).", "r²SCAN single point (6 atoms, 8×8×8 k-mesh, spin-polarised, light settings): 30 s on 4 vCPUs (AMD EPYC).", "r²SCAN single point with band energies (6 atoms, 1,024 k-points, bands at 96 k-points, spin-polarised): 15 s on 4 vCPUs (AMD EPYC).", "Together these used 23 vCPU-minutes."]}}